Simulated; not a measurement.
{"formula": "Cs2Pt3USe6", "space_group": "Fmmm", "property": "Bader charges", "method": {"name": "r²SCAN+rVV10, with Bader's analysis of the density", "program": "our DFT code", "known_error": "In our tests on over 100 crystals, our DFT code's and VASP's mean charges of an element differed by 0.01 e in the median, and by about 0.3 e at most, in perchlorates, where our DFT code's match a calculation with all the electrons."}, "notes": ["A Bader charge is not an oxidation state: in a salt it's usually smaller, and in an alloy it also counts how the atoms share the space.", "Our own script averages the atoms' charges, and gives any maximum of the density on a bond between two like atoms of a non-metal or metalloid to those atoms.", "The values leave out spin–orbit coupling.", "The remaining notes are on the crystal's structure and ground state.", "A partly filled 5f shell has several states in r²SCAN, and a calculation can end in one that is up to 0.1 eV per atom above the lowest, with another gap and another ranking of the magnetic orders.", "The ground state's moments on uranium are the spins alone, without the orbital moments that spin–orbit coupling brings. The real moments on uranium, and their order, may be quite different, or they may vanish.", "r²SCAN puts the filled 5f levels of uranium too high and the empty ones too low, so the real gap may be much wider than r²SCAN's.", "r²SCAN+rVV10 can choose the wrong magnetic order, or give one to a crystal that really has none."], "caution": "The crystal's structure or ground state is in some doubt; see the notes after the results.", "values": {"mean_charges_e": {"Cs": 0.81, "Pt": -0.07, "U": 1.96, "Se": -0.56}, "mean_basin_volumes_Å3": {"Cs": 37.0, "Pt": 23.2, "U": 19.7, "Se": 30.1}}, "structure": {"cell": {"a": 10.106, "b": 15.452, "c": 17.65}, "sites": [["Cs", "8f", 0.25, 0.25, 0.25], ["Cs", "8h", 0, 0.1857, 0], ["Pt", "8g", 0.3333, 0, 0], ["Pt", "16n", 0.1669, 0, 0.1618], ["U", "8i", 0, 0, 0.3324], ["Se", "16m", 0, 0.1086, 0.1994], ["Se", "32p", 0.191, 0.1105, 0.4004]], "relaxed_in": "r²SCAN+rVV10", "starting_structure": "a measured one from the Crystallography Open Database"}, "ground_state": {"method": "r²SCAN+rVV10", "program": "our DFT code", "energy_above_hull_meV_per_atom": 0, "magnetic_order": "ferromagnetic", "kind_of_order_is_decided_in_this_method": false}, "notes_on_the_results": {"notes": ["The remaining notes are on the crystal's structure and ground state.", "The magnetic order is undecided, since the lowest states are too close to rank with confidence.", "The gap depends on the order: in r²SCAN+rVV10 and on the same k-points, another state, with opposed spins and no net moment, has a gap that is 0.18 eV wider.", "The ground state's band edges weren't searched for again with spin–orbit coupling, so its gap with that may be too wide."]}, "run_times": {"this_property": ["Our DFT code, r²SCAN+rVV10 single point with Bader charges (24 atoms, 4×4×4 k-mesh, spin-polarised): 2.7 min on 16 vCPUs (AMD EPYC)."]}}